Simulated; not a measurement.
{"formula": "Cs2Zn2CrTe4", "space_group": "C2/m", "property": "refractive index and optical absorption", "method": {"name": "r²SCAN+rVV10 by independent particles, moved to HSE06's gap, without excitons, local fields, phonons or spin–orbit coupling", "program": "dft", "known_error": "We have no test on magnets, and in our tests on 54 other crystals with direct gaps over 1.2 eV, it missed the refractive index measured below the gap by 3% on average."}, "notes": ["In a magnet one shift for all transitions is crude, and those within an ion's own shell, which colour many such crystals, are missing. If p, d or f levels of Te form a band edge, spin–orbit coupling mixes them, which can brighten a weak or forbidden transition, though not one that parity forbids, and can shrink the spread between polarisations.", "HSE06 can open a false gap in a magnetic chalcogenide, pnictide or intermetallic compound of V, Cr, Fe, Co or Ni that is really a metal, or make a real gap far too wide: in one of our tests three times the measured one.", "The onsets share the error of HSE06's gap. In our tests on 44 magnetic insulators of 3d metals, HSE06 missed the measured gap, mostly an edge of absorption, by 0.7 eV on average, and was usually too wide.", "The remaining notes are on the crystal's structure and ground state.", "Without a U, the gap in r²SCAN+rVV10 of a compound with moments on an open d shell can be several times too narrow.", "r²SCAN+rVV10 can choose the wrong magnetic order, or give one to a crystal that really has none.", "r²SCAN puts the magnetic metals Cr, Fe and Co too low in energy beside many of their compounds, so this crystal's energy above the hull may be too high."], "values": {"refractive_index_at_long_wavelengths": 2.42, "electronic_permittivity": 5.84, "refractive_index_at_589_nm": 2.6, "refractive_index_at_589_nm_by_polarisation": {"nearly perpendicular to the ab plane": 2.48, "at 7° from a": 2.65, "along b": 2.66}, "birefringence_at_long_wavelengths": 0.119, "birefringence_at_589_nm": 0.178, "abbe_number": null, "onset_of_direct_absorption_at_1_per_μm_eV": 2.83, "onset_above_band_gap_eV": 0.55, "onset_of_direct_absorption_at_10_per_μm_eV": 3.06, "direct_absorption_at_589_nm_per_μm": 0, "efficiency_of_an_ideal_solar_cell_0.5_μm_thick_by_direct_absorption_percent": 8.1}, "structure": {"cell": {"a": 17.391, "b": 4.238, "c": 8.474, "beta": 106.8}, "sites": [["Cs", "4i", 0.1245, 0, 0.544], ["Zn", "4i", 0.3283, 0, 0.0205], ["Cr", "2a", 0, 0, 0], ["Te", "4i", 0.2097, 0, 0.1764], ["Te", "4i", 0.4794, 0, 0.2021]], "relaxed_in": "r²SCAN+rVV10", "starting_structure": "a calculated one from the Alexandria database"}, "ground_state": {"method": "r²SCAN+rVV10", "program": "dft", "energy_above_hull_meV_per_atom": 26, "magnetic_order": "antiferromagnetic"}, "notes_on_the_results": {"notes": ["Every transition is moved up by 1.06 eV, which makes the least direct gap 2.43 eV, as in HSE06. The band gap in HSE06 is 2.27 eV, and without phonons nothing is absorbed between the two.", "The transition across r²SCAN+rVV10's least direct gap is weak: its Kane energy 2|p|²/m is 0.02 eV, as a mean over polarisations. The first transition at that point whose mean Kane energy is 1 eV or more lies 1.94 eV higher.", "Direct absorption that is under 1 per μm, but can still matter in a thick piece, begins at the least direct gap of 2.43 eV.", "Some polarisation reaches 1 per μm at 2.45 eV, and at 2.89 eV all of them do, a spread of 0.45 eV. The first polarisation lies at 31° from a and the last nearly perpendicular to the ab plane, 68° apart. In between, the strongest absorption falls back to 0.22 per μm, at 2.76 eV.", "Up to 9 eV, the mean ε₂, smoothed by 0.1 eV, has peaks of 2.9 at 3.3 eV and 11 at 5.4 eV.", "The mean index rises by 0.1752 from 656 to 486 nm, for an Abbe number of 9.1, which doesn't count, since the crystal absorbs at or near those wavelengths.", "Sunlight (AM1.5G) offers 9.4 mA/cm² above the band gap of 2.27 eV, of which a film 500 nm thick on a mirror, with no reflection at its front, absorbs 4.5 by direct transitions. With only the radiative loss of a perfect absorber with that gap, a film's efficiency would be 8.1%."]}, "run_times": {"this_property": ["HSE06 single point with band energies (18 atoms, 24 k-points, bands at 6 k-points, spin-polarised): 69 s on 32 vCPUs (Intel Xeon).", "r²SCAN+rVV10 single point with independent-particle optics (18 atoms, 81 k-points, 233 bands, k·p interpolation between the k-points, spin-polarised): 63 s on 16 vCPUs (AMD EPYC).", "r²SCAN+rVV10 single point with independent-particle optics (18 atoms, 81 k-points, 1 k-point for the optics, 40 empty bands, spin-polarised): 60 s on 16 vCPUs (Intel Xeon).", "Together these used 70 vCPU-minutes."]}}